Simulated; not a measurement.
{"formula": "KSrFeBr5", "space_group": "C2/c", "property": "effective masses", "method": {"name": "r²SCAN+U+rVV10 without spin–orbit coupling or phonons, as the bare bands' conductivity masses, averaged over each edge's carriers at 300 K", "program": "The DFT code and BoltzTraP2 26.3.1"}, "notes": ["A carrier's mass is the harmonic mean over directions.", "The distance to the next band is the least at one k-point, among the states within 0.1 eV of the edge.", "The moments are held in their order, which a real crystal may have lost at 300 K. Another order, even of nearly the same energy, can halve or double a heavy mass.", "Values are capped at 50 mₑ. A heavier mass is only rough, and the interpolation's noise can make it far too light.", "These masses can depend strongly on the U, and with the same U two codes differed by a quarter in one of our tests. Real carriers in such a crystal may hop as small polarons, which are left out.", "The remaining notes are on the crystal's structure and ground state.", "In our tests on five chlorides and bromides, the gap in r²SCAN with a U was up to 1.5 eV too narrow.", "r²SCAN+U+rVV10 can choose the wrong magnetic order, or give one to a crystal that really has none."], "caution": "Some of these results are doubtful; see the notes after them.", "values": {"electron_mass_mₑ": "over 50", "electron_masses_by_direction_mₑ": {"at 7° from the normal to the bc plane": "over 50", "at 7° from c": "over 50", "along b": "over 50"}, "electron_density_of_states_mass_mₑ": 17, "effective_density_of_conduction_states_at_300_K_per_cm3": 1.8e+21, "distance_to_the_next_conduction_band_of_its_spin_eV": 0.0, "hole_mass_mₑ": 22, "hole_masses_by_direction_mₑ": {"along b": 16, "at 5° from c": 18, "at 5° from the normal to the bc plane": "over 50"}, "hole_density_of_states_mass_mₑ": 11, "effective_density_of_valence_states_at_300_K_per_cm3": 9.2e+20, "distance_to_the_next_valence_band_of_its_spin_eV": 0.0}, "structure": {"cell": {"a": 9.388, "b": 12.663, "c": 10.358, "beta": 112.32}, "sites": [["K", "4e", 0, 0.3576, 0.25], ["Sr", "4a", 0, 0, 0], ["Fe", "4e", 0, 0.6812, 0.25], ["Br", "4e", 0, 0.1066, 0.25], ["Br", "8f", 0.1355, 0.2107, 0.6354], ["Br", "8f", 0.1653, 0.4324, 0.9447]], "relaxed_in": "r²SCAN+U+rVV10 (U = 2.5 eV on Fe)", "starting_structure": "a calculated one from the Alexandria database"}, "ground_state": {"method": "r²SCAN+U+rVV10", "program": "dft", "energy_above_hull_meV_per_atom": 81, "magnetic_order": "antiferromagnetic", "kind_of_order_is_decided_in_this_method": false}, "notes_on_the_results": {"notes": ["Electrons: 97 mₑ at 7° from the normal to the bc plane, 240 at 7° from c and 520 along b, with a harmonic mean of 180. Their density-of-states mass, with all bands and valleys, is 17.1 mₑ. At the edge's own wavevector, the next band of its spin lies 0.02 eV higher. Among the states within 0.1 eV of the edge, that vertical distance falls to zero.", "Holes: 15.6 mₑ along b, 18.0 at 5° from c and 58 at 5° from the normal to the bc plane, with a harmonic mean of 21.9. Their density-of-states mass, with all bands and valleys, is 11.0 mₑ. At the edge's own wavevector, the next band of its spin lies 0.09 eV lower. Among the states within 0.1 eV of the edge, that vertical distance falls to zero.", "The magnetic cell is twice as large as the crystal's primitive cell. That folds the bands, so the next band can be the same one, brought from another wavevector.", "The interpolation failed our checks on a uniform k-mesh of 48 points, so these masses are from one of 144, with any finer points near the band edges.", "The remaining notes are on the crystal's structure and ground state.", "The magnetic order is undecided, since the lowest states are too close to rank with confidence."], "on_the_method": {"known_error": "We have no test on magnets or on bands as narrow as its electrons' and holes', whose masses depend strongly on the functional and the U, and whose real carriers often hop as small polarons."}}, "run_times": {"this_property": ["r²SCAN+U+rVV10 single point with band energies, 16 runs (32 atoms, 48 k-points, spin-polarised): from 41 s (bands at 5 k-points) to 6.8 min (bands at 160 k-points) on 16 vCPUs (Intel Xeon), summing to 59 min.", "BoltzTraP2, band interpolation and Boltzmann transport, 2 runs (32 atoms, 16 bands): 5 s (83 irreducible k-points) and 7 s (376 irreducible k-points) on 4 vCPUs (AMD EPYC).", "Together these used 16 vCPU-hours."]}}